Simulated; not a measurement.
{"formula": "NaW2O2F9", "space_group": "P2/c", "property": "orbital make-up of the electronic states", "method": {"name": "r²SCAN+rVV10, with Löwdin's projections of the states", "program": "our DFT code", "known_error": "In our tests on 61 crystals, our DFT code and VASP agreed within 0.05 eV on a centre and 1 point on a share nine times in ten, but another choice of orbitals often changes a share by 10 to 60% of itself, and typically moves a centre by 0.1 eV, or by 0.3 for an early metal's d and 0.7 for a metal's p."}, "notes": ["Our DFT code projects the states on free atoms' orbitals, made orthogonal by Löwdin's method, and our own script averages over energy, so counts and shares are approximate.", "A shell's centre is the mean energy of the middle 80% of its filled states, over all its element's atoms, and its marks are the means around their 10% and 90% points. Its count includes its share of the bonds, so a formally empty shell has one too.", "What a shell has below the lowest energy that is counted, as in the 2s bands of N, O and F, is left out, so its count can be short.", "Energies are from the valence-band top, and states are counted down to −12 eV. A shell may have gaps between its marks, so its centre is a mean and needn't be a level. Weight in a distant band can pull a mark far out, and the centre too.", "The shares of the highest filled and the lowest empty state are means over any states that are degenerate with them. Those within 0.3 eV can differ, since a flatter band nearby can outweigh that state.", "The rest of the states lies in shells that aren't named, such as most elements' outer s, or in no orbital, as between the atoms. Most metals' empty p shells aren't projected on, so their neighbours' counts and shares take in part of that weight.", "These states are calculated without spin–orbit coupling, which would split W 5d.", "The remaining notes are on the crystal's structure and ground state.", "In a wide-gap oxide of Ti, V, Nb, Ta, Mo or W, the gap in r²SCAN+rVV10 is typically 0 to 15% below the measured edge of absorption, by our tests."], "structure": {"cell": {"a": 8.063, "b": 6.48, "c": 8.656, "beta": 114.62}, "sites": [["Na", "2e", 0, 0.1899, 0.25], ["W", "4g", 0.2683, 0.2662, 0.9378], ["O", "4g", 0.4784, 0.3212, 0.0845], ["F", "2e", 0, 0.8224, 0.25], ["F", "4g", 0.149, 0.2253, 0.0826], ["F", "4g", 0.1632, 0.4709, 0.3967], ["F", "4g", 0.2848, 0.0218, 0.4345], ["F", "4g", 0.3088, 0.2843, 0.7433]], "relaxed_in": "r²SCAN+rVV10", "starting_structure": "a calculated one from the Open Quantum Materials Database"}, "values": {"filled_shells": {"W 5d": {"electrons_per_atom": 2.9, "centre_eV": -3.76, "lower_mark_eV": -4.8, "upper_mark_eV": -1.1}, "O 2p": {"electrons_per_atom": 4.5, "centre_eV": -0.97, "lower_mark_eV": -3.3, "upper_mark_eV": -0.1}, "F 2p": {"electrons_per_atom": 5.5, "centre_eV": -2.46, "lower_mark_eV": -4.5, "upper_mark_eV": -1.0}}, "shares_within_0.3_eV_of_the_valence_band_top_percent": {"O 2p": 57, "F 2p": 33, "W 5d": 8, "the rest": 2}, "shares_within_0.3_eV_of_the_conduction_band_bottom_percent": {"W 5d": 70, "F 2p": 27, "the rest": 4}, "shares_of_the_highest_filled_state_percent": {"O 2p": 58, "F 2p": 31, "W 5d": 9, "the rest": 1}, "shares_of_the_lowest_empty_state_percent": {"W 5d": 68, "F 2p": 26, "the rest": 5}}, "ground_state": {"method": "r²SCAN+rVV10", "program": "our DFT code", "energy_above_hull_meV_per_atom": 0, "magnetic_order": "none"}, "run_times": {"this_property": ["Our DFT code, r²SCAN+rVV10 single point with density of states (28 atoms, 4×4×4 k-mesh, 504-point k-mesh for the density of states): 76 s on 16 vCPUs (Intel Xeon)."]}}